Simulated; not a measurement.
{"formula": "Ta2Sb2S7", "space_group": "Imm2", "property": "point defect", "of": {"defect": "Cl on S's site", "site": ["S", "4d", 0, 0.3909, 0.5844]}, "method": {"name": "r²SCAN+rVV10 supercell at one k-point, searched from several starting structures in PBEsol, corrected for its size, and set against HSE06's band edges", "program": "VASP 6.6.1, with our DFT code for the band edges and the permittivity, and pydefect 0.10.1 for the correction"}, "notes": ["Charges from +1 to −1 were calculated, in a supercell of 55 atoms whose images lie 12.2 Å apart. There, at one mean-value k-point, away from Γ, VASP relaxed twelve defect structures with PBEsol, and then, with r²SCAN+rVV10, the best at each charge that the defect held. A relaxation stops, often at its first step in the second functional, once it is predicted to gain under 4 meV more in the first or 8 meV in the second, and that gain is counted. One that runs out of steps may have up to 50 meV left. The size correction (after Kumagai and Oba) uses a static permittivity of 10 to 81 by axis. Of three sites it is on the one that is lowest at a charge of +1, by 0.28 and 0.28 eV in PBEsol. Its other charges were started only there, and on another site its levels may differ. Of the four sites that S has, only three were calculated.", "Only the nearest neighbours are listed, so longer bonds may be left out."], "caution": "Some of these results are doubtful; see the notes after them.", "values": {"host_band_gap_eV": 0.65, "stable_charges": [1, 0], "further_charges_may_be_stable": true, "transition_levels": [{"charges": "+1/0", "above_valence_band_eV": 0.64, "below_conduction_band_eV": 0.01, "kind": "shallow donor"}], "formation_energy_with_fermi_level_at_valence_band_top_eV": {"+1": 0.64, "0": 1.28}, "formation_energy_with_fermi_level_in_mid_gap_eV": 0.97, "growth_for_these_energies": {"favours_the_defect": "most", "chemical_potentials_from_elements_at_0_K_eV": {"Cl": -1.52, "S": -0.52}, "in_equilibrium_with": ["the phases into which the crystal would decompose, in its place", "solid Sb₂S₃ from the Materials Project", "solid TaS₂ from the Materials Project", "solid Ta₂₇S₅₀ from the Materials Project", "solid SbSCl (structure by analogy)"]}}, "structure": {"cell": {"a": 3.467, "b": 13.276, "c": 12.176}, "sites": [["Ta", "2a", 0, 0, 0], ["Ta", "2b", 0, 0.5, 0.2583], ["Sb", "4d", 0, 0.2009, 0.5314], ["S", "2a", 0, 0, 0.6011], ["S", "4d", 0, 0.1147, 0.8477], ["S", "4d", 0, 0.3072, 0.1767], ["S", "4d", 0, 0.3909, 0.5844]], "relaxed_in": "r²SCAN+rVV10", "starting_structure": "a calculated one from the Alexandria database"}, "ground_state": {"method": "r²SCAN+rVV10", "program": "our DFT code", "energy_above_hull_meV_per_atom": 108, "magnetic_order": "none"}, "notes_on_the_results": {"notes": ["Aligned by the mean electrostatic potential, HSE06's valence-band top lies 0.13 eV below r²SCAN+rVV10's, and its conduction-band bottom 0.16 eV above r²SCAN+rVV10's, whose gap is 0.36 eV with the supercell's settings. These values leave out spin–orbit coupling, which narrows the ground state's gap by 0.02 eV. Unless it is said below, a deep level stays put while those edges move, so its depth changes by that edge's shift.", "The level (+1/0) is shallow: no deeper state of its electron was found by a search that began in PBEsol, and a hydrogen-like model with a calculated band mass of 0.61 free-electron masses binds it by roughly 0.014 eV.", "At a charge of +1, it has 2 Ta at 2.53 Å, 1 Sb at 2.92 Å and 1 S at 2.92 Å, where S had 2 Ta at 2.48 Å, 1 Sb at 2.60 Å and 1 S at 2.90 Å.", "These energies put the crystal 108 meV per atom above its competing phases of other formulas, so it is taken as level with them, which narrows the chemical potentials' range or fixes them.", "At a charge of −1 the extra electrons spread widely from each of the search's usual starting structures that settled in PBEsol, whose conduction band lies too low. A DX centre isn't ruled out.", "These further numbers aren't settled. A state at a charge of 0 isn't counted, since some of the charge is in a band. If it is counted, then by r²SCAN+rVV10's own states, at +1 and 0, (+1/0) lies 0.17 eV inside the conduction band. A carrier in a wide orbital is counted from its band edge there, and moves with it from r²SCAN to HSE06. The energy of so spread an electron depends on the cell. At its one k-point, the perfect crystal's lowest empty level lies 0.36 eV above the conduction-band bottom.", "Cl₂ is taken as no richer than at 1000 K and 1 bar, and all else is at 0 K. No growth is in equilibrium with so unstable a crystal. Its own atoms' chemical potentials are on average 0.11 eV higher than those that are used, and one element's may be many times that, which would shift the formation energies, but not the levels.", "The remaining notes are on the crystal's structure and ground state.", "In r²SCAN+rVV10, a gap as narrow as this crystal's is often half the real one, or less."], "on_the_method": {"known_error": "Twenty donors' levels were 0.15 eV from measured ones on average, but the seven deeper than 0.1 eV were 0.4 off and the worst 1.4; formation energies were 0.5 eV off for Schottky and Frenkel pairs, nearly all in halides, and a like calculation of neutral oxygen vacancies was 0.8 eV off."}}, "run_times": {"this_property": ["Our DFT code, r²SCAN single point, 2 runs (11 atoms): 8 s (48 k-points) and 16 s (135 k-points) on 4 vCPUs (AMD EPYC).", "Our DFT code, r²SCAN single point with band energies (11 atoms, 81 k-points, bands at 102 k-points): 15 s on 16 vCPUs (AMD EPYC).", "Our DFT code, r²SCAN single point with band energies, 2 runs (11 atoms, 81 k-points): 17 s (bands at 4 k-points) and 24 s (bands at 41 k-points) on 4 vCPUs.", "Our DFT code, HSE06 single point with band energies (11 atoms, 81 k-points, bands at 7 k-points): 3.1 min on 16 vCPUs (Intel Xeon).", "Our DFT code, HSE06 single point (11 atoms, 81 k-points): 1.7 min on 16 vCPUs (Intel Xeon).", "Our DFT code, r²SCAN DFPT Γ-point phonons, permittivity and Born charges with their ground state (11 atoms, 135 k-points, further k-points of its own for the field's response): 3.1 min on 16 vCPUs (Intel Xeon).", "Our DFT code, r²SCAN DFPT Γ-point phonons with their ground state (11 atoms, 640 k-points): 7.6 min on 16 vCPUs (Intel Xeon).", "pydefect, finite-size charge corrections, 11 runs: 2 to 3 s each on 4 vCPUs (AMD EPYC), summing to 30 s.", "Its runs, timed or not, include those on the perfect crystal, and any on an element, but not those behind its hull of competing phases."]}}